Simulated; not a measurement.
{"formula": "SrRu2O8", "space_group": "R-3", "property": "surface energy and work function", "of": {"face": "(0 0 0 1)", "termination": "O, with 3 O at 0.96 Å beneath it as cut"}, "method": {"name": "r²SCAN on a slab", "program": "dft", "known_error": "In our r²SCAN tests on four faces of Fe and Ni, work functions were 0.25 to 1.0 eV too low, and Fe's mean surface energy matched measurement; other magnets' are untested."}, "notes": ["The slab was started in the crystal's magnetic order, and no other was tried at the face.", "The surface stress is rough: in our test on one face of a metal, it went from 0.8 to 1.9 N/m with the mesh and the thickness.", "The moments are sizes, for each element's outermost atoms, however deep those lie. Each is within a sphere whose radius is about 0.4 of its atom's shortest bond, so a change in that bond at the face changes the value by that alone.", "The cut breaks 4.8 Sr–O (2.53 Å) bonds per nm², for the two new faces together.", "The slab is bare and stoichiometric. A learned potential (PET-OMat) chose its cut and starting positions, from which r²SCAN relaxed it. A reconstruction may have been missed, and no other thickness was tried.", "The remaining notes are on the crystal's structure and ground state.", "Without a U, r²SCAN can turn an insulating oxide or halide with moments into a metal.", "r²SCAN can give a metal moments that are too large, or that the real one lacks, and can choose the wrong order."], "caution": "Some of these results are doubtful; see the notes after them.", "structure": {"cell": {"a": 6.955, "c": 12.511}, "sites": [["Sr", "3a", 0, 0, 0], ["Ru", "6c", 0, 0, 0.3394], ["O", "6c", 0, 0, 0.202], ["O", "18f", 0.0586, 0.2556, 0.6119]], "relaxed_in": "r²SCAN", "starting_structure": "a calculated one from the Alexandria database", "slab": {"atoms": 132, "thickness_A": 12.5, "surface_cell": {"a": 12.05, "b": 13.91, "gamma": 90.0}}}, "values": {"surface_energy_J_per_m2": 0.18, "work_function_eV": 5.75, "tensile_surface_stress_averaged_over_directions_N_per_m": 0.4, "outer_atoms_move_out_from_slab_middle_A": {"O": -0.05}, "moment_within_spheres_of_topmost_atoms_μB": {"Ru": 0.45}, "their_moment_within_spheres_in_the_crystal_μB": {"Ru": 0.4}}, "ground_state": {"method": "r²SCAN", "program": "dft", "energy_above_hull_meV_per_atom": 84, "magnetic_order": "ferromagnetic"}, "notes_on_the_results": {"notes": ["The atoms of so soft a crystal can stay where the learned potential left them, with forces under the limit, so the outer atoms' moves are unsure.", "The remaining notes are on the crystal's structure and ground state.", "The crystal's relaxation began in space group C2/c with 22 atoms in the primitive cell, and didn't keep that symmetry, though it ended within 0.03 Å of some that it had lacked.", "The ground state leaves out spin–orbit coupling, which is strong on Ru, and can change or remove the moments, and with them the order and any gap."]}, "run_times": {"this_property": ["The learned potential PET-OMat, first guess at the structure, which DFT may not use (44 atoms): 14 s on 4 vCPUs (AMD EPYC).", "The learned potential PET-OMat, screening and relaxations of candidate slabs, 6 runs: from 9 s (at most 96 atoms) to 9.8 min (at most 171 atoms, 5 faces) on 16 vCPUs, summing to 24 min.", "r²SCAN relaxation in a fixed cell, 3 runs (spin-polarised, cell with vacuum): from 3.2 min (44 atoms, 28 k-points, 6 steps) to 23 min (132 atoms, 9 k-points, 18 steps) on 16 vCPUs (AMD EPYC), summing to 32 min.", "r²SCAN single point, 6 runs (spin-polarised): from 2.5 min (44 atoms, 240 k-points) to 8.1 min (132 atoms, 20 k-points, cell with vacuum) on 16 vCPUs (AMD EPYC), summing to 27 min.", "Together these used 22 vCPU-hours.", "These runs were for 3 cuts of its faces together."]}}